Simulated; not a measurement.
{"material": "Ga(010) on ReB₂(10−10) (rhenium diboride structure)", "family": "metal films on borides", "design": {"metal": "Ga(010)", "substrate": "ReB2(10-10)"}, "interface": "Ga(010) on ReB₂(10−10) (rhenium diboride structure)", "metal_structure": "α-gallium", "model": "A clean film on a clean face, at 0 K. It is strained to a common cell with at least six of its atoms to a layer, and never to a smaller one or a multiple of that, even where the two lattices match, so it usually meets the face at many different sites. The work of adhesion is the work to part them, or twice the metal's surface energy if that is less. The contact angle follows from it by the Young–Dupré equation.", "method": "r²SCAN+rVV10 with PAW at 450 eV, in the DFT code. The learned potential PET-MAD searched for the face's reconstruction and the film's placing, and DFT relaxed the lowest that it found, with the ceramic's lower half held and the film's outer layers rigid. There is no dipole correction. Each material's crystal and surface energy, and an insulator's band edges, were calculated once beforehand, and aren't among this design's timed runs.", "check_against_measurements": {"summary": "The work of adhesion was compared with published wetting, mostly read at second hand (Samsonov 1973, Passerone 2006 and 2007, and others). Nearly all is of liquid drops, whose works were divided by 0.78, the median ratio of the liquids' measured tensions to the calculated surface energies. On 18 pairs, changes were 1.21 J/m² off, against 1.36 for predicting none. All 18 were calculated to wet fully, though 13 were measured at over 90°, perhaps on oxidised faces. Each value is then twice the metal's surface energy, whatever the substrate. With one disputed pair, Cu on TiB₂, the method is no better than predicting no change. The height is unchecked. Those pairs are all on TiB₂, ZrB₂ and HfB₂, so the other borides are unchecked, as are films of Sb, Bi and compounds.", "properties": {"work of adhesion": {"bar": "missed, with an error in a change of 1.21 J/m² where at most 0.45 was allowed, and 55% of signs right where 80% were needed", "least_change_taken_as_resolved": "1.3 J/m²"}}}, "known_limit": "The work to part is the strained film's, while the metal's surface energy is the unstrained one. The contact angle, the cap on the work of adhesion and any interface energy therefore mix the two, and may be biased where the strain changes the film's area by over 5%, as it does in this cell. The size of that bias wasn't calculated.", "caution": "Some of these results are doubtful; see the notes after them.", "work_of_adhesion_J_per_m2": 2.64, "work_to_part_J_per_m2": 2.99, "work_to_part_before_sides_relax_J_per_m2": 3.4, "work_to_part_by_PET_MAD_J_per_m2": 2.58, "given_back_as_sides_relax_J_per_m2": {"film": 0.27, "ceramic": 0.14}, "contact_angle_degrees": 0, "metal_surface_energy_J_per_m2": 1.32, "ceramic_surface_energy_mean_of_both_faces_J_per_m2": 3.74, "first_layer_above_highest_ceramic_atom_angstrom": 1.89, "first_layer_to_nearest_ceramic_atom": {"Ga–Re": {"least_angstrom": 2.49, "mean_angstrom": 2.65, "film_atoms": 14, "film_atoms_near_the_least": 13, "near_means_within_angstrom": 0.35}, "Ga–B": {"least_angstrom": 2.19, "mean_angstrom": 2.52, "film_atoms": 14, "film_atoms_near_the_least": 9, "near_means_within_angstrom": 0.35}}, "in_the_top_angstrom_of_a_cell_of_the_bare_face": "2 Re and 4 B", "area_angstrom2": 129.6, "film_principal_strains": [-0.0089, -0.0673], "angle_as_laid_between_film_shortest_in_plane_bond_and_face_shortest_repeat_degrees": 20.4, "k_mesh": [3, 2, 1], "crystals": ["ReB₂ is indexed in P63/mmc, with a = 2.897 Å, c = 7.457 Å, as DFT relaxed it. It started from the Crystallography Open Database's entry 2310090, which PET-MAD relaxed first.", "Ga is indexed in Cmce, with a = 4.461 Å, b = 7.564 Å, c = 4.491 Å, as DFT relaxed it."], "structure_relaxed_by_PET_MAD": {"cell_angstrom": [[5.794, 7.457, 0.0], [-11.589, 7.457, 0.0], [0.0, 0.0, 30.576]], "elements": ["Re", "Re", "Re", "Re", "Re", "Re", "B", "B", "B", "B", "B", "B", "B", "B", "B", "B", "B", "B", "Re", "Re", "Re", "Re", "Re", "Re", "B", "B", "B", "B", "B", "B", "B", "B", "B", "B", "B", "B", "Re", "Re", "Re", "Re", "Re", "Re", "B", "B", "B", "B", "B", "B", "B", "B", "B", "B", "B", "B", "Re", "Re", "Re", "Re", "Re", "Re", "B", "B", "B", "B", "B", "B", "B", "B", "B", "B", "B", "B", "Re", "Re", "Re", "Re", "Re", "Re", "B", "B", "B", "B", "B", "B", "B", "B", "B", "B", "B", "B", "Re", "Re", "Re", "Re", "Re", "Re", "B", "B", "B", "B", "B", "B", "B", "B", "B", "B", "B", "B", "Re", "Re", "Re", "Re", "Re", "Re", "B", "B", "B", "B", "B", "B", "B", "B", "B", "B", "B", "B", "Re", "Re", "Re", "Re", "Re", "Re", "B", "B", "B", "B", "B", "B", "B", "B", "B", "B", "B", "B", "Ga", "Ga", "Ga", "Ga", "Ga", "Ga", "Ga", "Ga", "Ga", "Ga", "Ga", "Ga", "Ga", "Ga", "Ga", "Ga", "Ga", "Ga", "Ga", "Ga", "Ga", "Ga", "Ga", "Ga", "Ga", "Ga", "Ga", "Ga", "Ga", "Ga", "Ga", "Ga", "Ga", "Ga", "Ga", "Ga", "Ga", "Ga", "Ga", "Ga", "Ga", "Ga", "Ga", "Ga", "Ga", "Ga", "Ga", "Ga", "Ga", "Ga", "Ga", "Ga", "Ga", "Ga", "Ga", "Ga", "Ga", "Ga", "Ga", "Ga", "Ga", "Ga", "Ga", "Ga", "Ga", "Ga", "Ga", "Ga", "Ga", "Ga", "Ga", "Ga", "Ga", "Ga", "Ga", "Ga", "Ga", "Ga", "Ga", "Ga", "Ga", "Ga", "Ga", "Ga"], "positions_angstrom": [[-8.69, 9.321, 5.502], [-5.793, 9.321, 5.502], [-2.896, 9.321, 5.502], [0.001, 1.864, 5.502], [0.001, 9.321, 5.502], [-2.896, 1.864, 5.502], [2.899, 4.072, 5.5], [-5.793, 11.529, 5.5], [-2.896, 11.529, 5.5], [0.002, 4.072, 5.5], [-5.793, 4.072, 5.5], [-2.896, 4.072, 5.5], [2.898, 7.113, 5.502], [-5.793, 14.57, 5.502], [-8.69, 7.113, 5.502], [0.001, 7.113, 5.502], [-5.793, 7.113, 5.502], [-2.896, 7.113, 5.502], [-7.242, 13.049, 6.213], [-4.345, 13.049, 6.213], [-7.242, 5.592, 6.213], [1.45, 5.592, 6.213], [-4.345, 5.592, 6.213], [-1.448, 5.592, 6.213], [-7.242, 10.831, 6.113], [-4.345, 10.831, 6.113], [-1.447, 10.831, 6.113], [1.45, 3.374, 6.113], [-4.345, 3.374, 6.113], [-1.447, 3.374, 6.113], [-7.242, 7.811, 6.113], [-4.345, 7.811, 6.113], [-1.447, 7.811, 6.113], [-10.139, 7.811, 6.113], [1.45, 7.811, 6.113], [4.347, 7.811, 6.113], [-7.243, 9.321, 7.865], [-4.346, 9.321, 7.865], [-1.448, 9.321, 7.865], [-10.14, 9.321, 7.865], [1.449, 9.321, 7.865], [-1.448, 1.864, 7.865], [-7.243, 11.536, 7.872], [-4.346, 11.536, 7.872], [-1.448, 11.536, 7.872], [1.449, 4.079, 7.872], [-4.346, 4.079, 7.872], [-1.448, 4.079, 7.872], [4.346, 7.106, 7.872], [-10.14, 7.106, 7.872], [-7.243, 7.106, 7.872], [1.449, 7.106, 7.872], [-4.346, 7.106, 7.872], [-1.448, 7.106, 7.872], [2.897, 5.593, 8.704], [-5.794, 13.05, 8.704], [-8.692, 5.593, 8.704], [-0.0, 5.593, 8.704], [-5.794, 5.593, 8.704], [-2.897, 5.593, 8.704], [-8.692, 10.827, 8.704], [-5.794, 10.827, 8.704], [-2.897, 10.827, 8.704], [-0.0, 3.37, 8.704], [-0.0, 10.827, 8.704], [-2.897, 3.37, 8.704], [-8.692, 7.815, 8.704], [-5.794, 7.815, 8.704], [-2.897, 7.815, 8.704], [-0.0, 0.358, 8.704], [-0.0, 7.815, 8.704], [2.897, 7.815, 8.704], [-8.694, 9.317, 10.402], [-5.796, 9.315, 10.4], [-2.893, 9.317, 10.398], [-0.006, 1.864, 10.391], [0.004, 9.323, 10.405], [-2.892, 1.866, 10.396], [2.903, 4.08, 10.378], [-5.797, 11.541, 10.377], [-2.891, 11.543, 10.383], [-0.004, 4.084, 10.384], [-5.793, 4.089, 10.396], [-2.895, 4.087, 10.39], [2.905, 7.102, 10.371], [-5.794, 14.559, 10.381], [-8.689, 7.098, 10.387], [-0.005, 7.099, 10.378], [-5.796, 7.094, 10.395], [-2.894, 7.096, 10.388], [4.348, 5.589, 11.209], [-4.342, 13.05, 11.215], [-7.245, 5.589, 11.243], [1.459, 5.588, 11.188], [-4.338, 5.588, 11.24], [-1.449, 5.59, 11.23], [-7.242, 10.828, 11.218], [-4.345, 10.827, 11.191], [-1.449, 10.83, 11.235], [1.449, 3.378, 11.2], [-4.342, 3.378, 11.228], [-1.453, 3.376, 11.228], [-7.246, 7.808, 11.238], [-4.342, 7.806, 11.218], [-1.451, 7.809, 11.227], [-10.142, 7.807, 11.212], [1.454, 7.814, 11.18], [4.344, 7.811, 11.212], [-7.236, 9.317, 12.942], [-4.342, 9.308, 12.878], [-1.456, 9.306, 12.941], [-10.144, 9.329, 12.877], [1.441, 9.318, 12.888], [-1.444, 1.859, 12.945], [-7.232, 11.54, 12.906], [-4.34, 11.532, 12.837], [-1.445, 11.527, 12.938], [1.452, 4.092, 12.893], [-4.348, 4.079, 12.933], [-1.463, 4.081, 12.932], [4.347, 7.096, 12.891], [-10.125, 7.104, 12.91], [-7.251, 7.105, 12.948], [1.442, 7.103, 12.808], [-4.34, 7.099, 12.914], [-1.467, 7.088, 12.93], [2.892, 5.617, 13.639], [-5.784, 13.06, 13.635], [-8.694, 5.566, 13.705], [0.015, 5.599, 13.623], [-5.794, 5.598, 13.682], [-2.906, 5.567, 13.738], [-8.693, 10.88, 13.668], [-5.78, 10.852, 13.656], [-2.928, 10.844, 13.676], [0.008, 3.398, 13.615], [0.011, 10.845, 13.713], [-2.906, 3.364, 13.728], [-8.709, 7.783, 13.773], [-5.785, 7.785, 13.667], [-2.903, 7.774, 13.713], [-0.004, 0.334, 13.632], [0.009, 7.778, 13.599], [2.889, 7.8, 13.611], [-1.201, 12.714, 15.97], [-2.872, 9.274, 15.346], [-8.697, 18.937, 15.992], [-5.892, 14.07, 15.973], [-5.841, 9.287, 15.372], [-10.056, 14.543, 15.373], [-3.262, 16.875, 15.202], [-3.125, 14.453, 15.971], [-4.457, 11.637, 15.41], [1.287, 13.593, 15.868], [-7.173, 16.51, 15.584], [-8.436, 11.976, 15.923], [-11.582, 16.891, 15.394], [-12.324, 12.9, 15.979], [-1.73, 10.517, 17.367], [-2.529, 6.488, 17.504], [-9.232, 16.751, 17.342], [-6.234, 11.836, 17.442], [-0.996, 14.959, 17.441], [-10.198, 12.76, 17.525], [-4.928, 16.029, 17.409], [-3.56, 12.365, 17.686], [-4.289, 8.378, 17.388], [0.744, 11.472, 17.508], [-7.974, 14.362, 17.421], [-2.242, 17.236, 17.445], [-11.789, 15.162, 17.375], [-6.352, 18.235, 17.427], [-3.354, 13.437, 19.87], [-4.182, 9.176, 19.87], [0.784, 12.371, 19.87], [-7.493, 14.502, 19.87], [-8.321, 10.241, 19.87], [-11.632, 15.567, 19.87], [-6.666, 18.763, 19.87], [-1.012, 14.31, 19.87], [-1.84, 10.049, 19.87], [-8.462, 20.702, 19.87], [-5.151, 15.375, 19.87], [-5.978, 11.114, 19.87], [-9.29, 16.44, 19.87], [-10.117, 12.179, 19.87], [-3.768, 11.306, 21.294], [1.198, 14.502, 21.294], [0.371, 10.241, 21.294], [-7.907, 12.371, 21.294], [-2.94, 15.567, 21.294], [-12.046, 13.437, 21.294], [-7.079, 16.632, 21.294], [-1.426, 12.179, 21.294], [-2.254, 7.918, 21.294], [-8.876, 18.571, 21.294], [-5.565, 13.245, 21.294], [-6.392, 8.984, 21.294], [-9.704, 14.31, 21.294], [-4.737, 17.506, 21.294], [-1.285, 12.904, 23.651], [-2.113, 8.643, 23.651], [-8.735, 19.296, 23.651], [-5.424, 13.969, 23.651], [-6.252, 9.708, 23.651], [-9.563, 15.034, 23.651], [-4.596, 18.23, 23.651], [-3.081, 14.843, 23.651], [-3.909, 10.582, 23.651], [1.058, 13.777, 23.651], [-7.22, 15.908, 23.651], [-8.048, 11.647, 23.651], [-11.359, 16.973, 23.651], [-12.187, 12.712, 23.651], [-1.699, 10.773, 25.076], [-2.527, 6.512, 25.076], [-9.149, 17.165, 25.076], [-5.838, 11.839, 25.076], [-0.871, 15.034, 25.076], [-9.977, 12.904, 25.076], [-5.01, 16.1, 25.076], [-3.495, 12.712, 25.076], [-4.323, 8.451, 25.076], [0.644, 11.647, 25.076], [-7.634, 13.777, 25.076], [-2.667, 16.973, 25.076], [-11.773, 14.843, 25.076], [-6.806, 18.038, 25.076]]}, "structure_relaxed_by_DFT": {"cell_angstrom": [[5.794, 7.457, 0.0], [-11.589, 7.457, 0.0], [0.0, 0.0, 30.576]], "elements": ["Re", "Re", "Re", "Re", "Re", "Re", "B", "B", "B", "B", "B", "B", "B", "B", "B", "B", "B", "B", "Re", "Re", "Re", "Re", "Re", "Re", "B", "B", "B", "B", "B", "B", "B", "B", "B", "B", "B", "B", "Re", "Re", "Re", "Re", "Re", "Re", "B", "B", "B", "B", "B", "B", "B", "B", "B", "B", "B", "B", "Re", "Re", "Re", "Re", "Re", "Re", "B", "B", "B", "B", "B", "B", "B", "B", "B", "B", "B", "B", "Re", "Re", "Re", "Re", "Re", "Re", "B", "B", "B", "B", "B", "B", "B", "B", "B", "B", "B", "B", "Re", "Re", "Re", "Re", "Re", "Re", "B", "B", "B", "B", "B", "B", "B", "B", "B", "B", "B", "B", "Re", "Re", "Re", "Re", "Re", "Re", "B", "B", "B", "B", "B", "B", "B", "B", "B", "B", "B", "B", "Re", "Re", "Re", "Re", "Re", "Re", "B", "B", "B", "B", "B", "B", "B", "B", "B", "B", "B", "B", "Ga", "Ga", "Ga", "Ga", "Ga", "Ga", "Ga", "Ga", "Ga", "Ga", "Ga", "Ga", "Ga", "Ga", "Ga", "Ga", "Ga", "Ga", "Ga", "Ga", "Ga", "Ga", "Ga", "Ga", "Ga", "Ga", "Ga", "Ga", "Ga", "Ga", "Ga", "Ga", "Ga", "Ga", "Ga", "Ga", "Ga", "Ga", "Ga", "Ga", "Ga", "Ga", "Ga", "Ga", "Ga", "Ga", "Ga", "Ga", "Ga", "Ga", "Ga", "Ga", "Ga", "Ga", "Ga", "Ga", "Ga", "Ga", "Ga", "Ga", "Ga", "Ga", "Ga", "Ga", "Ga", "Ga", "Ga", "Ga", "Ga", "Ga", "Ga", "Ga", "Ga", "Ga", "Ga", "Ga", "Ga", "Ga", "Ga", "Ga", "Ga", "Ga", "Ga", "Ga"], "positions_angstrom": [[-8.69, 9.321, 5.502], [-5.793, 9.321, 5.502], [-2.896, 9.321, 5.502], [0.001, 1.864, 5.502], [0.001, 9.321, 5.502], [-2.896, 1.864, 5.502], [2.899, 4.072, 5.5], [-5.793, 11.529, 5.5], [-2.896, 11.529, 5.5], [0.002, 4.072, 5.5], [-5.793, 4.072, 5.5], [-2.896, 4.072, 5.5], [2.898, 7.113, 5.502], [-5.793, 14.57, 5.502], [-8.69, 7.113, 5.502], [0.001, 7.113, 5.502], [-5.793, 7.113, 5.502], [-2.896, 7.113, 5.502], [-7.242, 13.049, 6.213], [-4.345, 13.049, 6.213], [-7.242, 5.592, 6.213], [1.45, 5.592, 6.213], [-4.345, 5.592, 6.213], [-1.448, 5.592, 6.213], [-7.242, 10.831, 6.113], [-4.345, 10.831, 6.113], [-1.447, 10.831, 6.113], [1.45, 3.374, 6.113], [-4.345, 3.374, 6.113], [-1.447, 3.374, 6.113], [-7.242, 7.811, 6.113], [-4.345, 7.811, 6.113], [-1.447, 7.811, 6.113], [-10.139, 7.811, 6.113], [1.45, 7.811, 6.113], [4.347, 7.811, 6.113], [-7.243, 9.321, 7.865], [-4.346, 9.321, 7.865], [-1.448, 9.321, 7.865], [-10.14, 9.321, 7.865], [1.449, 9.321, 7.865], [-1.448, 1.864, 7.865], [-7.243, 11.536, 7.872], [-4.346, 11.536, 7.872], [-1.448, 11.536, 7.872], [1.449, 4.079, 7.872], [-4.346, 4.079, 7.872], [-1.448, 4.079, 7.872], [4.346, 7.106, 7.872], [-10.14, 7.106, 7.872], [-7.243, 7.106, 7.872], [1.449, 7.106, 7.872], [-4.346, 7.106, 7.872], [-1.448, 7.106, 7.872], [2.897, 5.593, 8.704], [-5.794, 13.05, 8.704], [-8.692, 5.593, 8.704], [0.0, 5.593, 8.704], [-5.794, 5.593, 8.704], [-2.897, 5.593, 8.704], [-8.692, 10.827, 8.704], [-5.794, 10.827, 8.704], [-2.897, 10.827, 8.704], [0.0, 3.37, 8.704], [0.0, 10.827, 8.704], [-2.897, 3.37, 8.704], [-8.692, 7.815, 8.704], [-5.794, 7.815, 8.704], [-2.897, 7.815, 8.704], [0.0, 0.358, 8.704], [0.0, 7.815, 8.704], [2.897, 7.815, 8.704], [-8.685, 9.322, 10.426], [-5.8, 9.32, 10.426], [-2.892, 9.319, 10.422], [-0.004, 1.866, 10.426], [-0.002, 9.324, 10.422], [-2.891, 1.867, 10.427], [2.906, 4.085, 10.378], [-5.798, 11.546, 10.38], [-2.889, 11.547, 10.379], [-0.003, 4.09, 10.38], [-5.796, 4.093, 10.388], [-2.899, 4.09, 10.384], [2.905, 7.099, 10.373], [-5.792, 14.554, 10.382], [-8.682, 7.099, 10.384], [-0.005, 7.095, 10.376], [-5.797, 7.093, 10.39], [-2.895, 7.094, 10.382], [4.343, 5.593, 11.232], [-4.334, 13.052, 11.217], [-7.248, 5.593, 11.246], [1.463, 5.594, 11.201], [-4.337, 5.592, 11.236], [-1.46, 5.593, 11.232], [-7.242, 10.83, 11.239], [-4.341, 10.832, 11.195], [-1.447, 10.836, 11.239], [1.452, 3.381, 11.208], [-4.343, 3.377, 11.229], [-1.451, 3.381, 11.231], [-7.246, 7.809, 11.249], [-4.344, 7.806, 11.22], [-1.451, 7.806, 11.231], [-10.135, 7.808, 11.217], [1.451, 7.817, 11.188], [4.346, 7.812, 11.224], [-7.235, 9.326, 12.949], [-4.338, 9.315, 12.878], [-1.451, 9.309, 12.921], [-10.144, 9.334, 12.878], [1.45, 9.322, 12.895], [-1.443, 1.86, 12.955], [-7.238, 11.552, 12.938], [-4.333, 11.541, 12.847], [-1.446, 11.529, 12.942], [1.466, 4.1, 12.9], [-4.35, 4.085, 12.93], [-1.47, 4.092, 12.926], [4.338, 7.092, 12.911], [-10.112, 7.106, 12.912], [-7.252, 7.11, 12.957], [1.444, 7.101, 12.828], [-4.334, 7.099, 12.911], [-1.46, 7.09, 12.939], [2.895, 5.626, 13.638], [-5.777, 13.066, 13.605], [-8.694, 5.568, 13.687], [0.008, 5.588, 13.591], [-5.792, 5.601, 13.636], [-2.903, 5.59, 13.7], [-8.701, 10.867, 13.701], [-5.784, 10.86, 13.652], [-2.907, 10.836, 13.675], [0.01, 3.421, 13.598], [0.022, 10.849, 13.714], [-2.905, 3.382, 13.695], [-8.705, 7.809, 13.761], [-5.789, 7.794, 13.672], [-2.899, 7.778, 13.701], [0.006, 0.33, 13.614], [0.01, 7.792, 13.638], [2.883, 7.793, 13.635], [-1.182, 12.66, 15.902], [-2.839, 9.236, 15.338], [-8.78, 18.936, 15.907], [-6.024, 14.014, 15.959], [-5.856, 9.328, 15.416], [-10.127, 14.436, 15.398], [-3.512, 16.884, 15.294], [-3.127, 14.447, 15.922], [-4.436, 11.665, 15.407], [1.251, 13.74, 15.792], [-7.214, 16.519, 15.601], [-8.367, 11.875, 15.907], [-11.544, 16.854, 15.366], [-12.331, 12.79, 15.951], [-1.674, 10.504, 17.36], [-2.572, 6.368, 17.494], [-9.24, 16.855, 17.379], [-6.127, 11.708, 17.421], [-0.945, 14.899, 17.427], [-10.184, 12.657, 17.499], [-4.987, 15.958, 17.388], [-3.407, 12.492, 17.63], [-4.22, 8.403, 17.405], [0.752, 11.578, 17.523], [-8.066, 14.472, 17.431], [-2.22, 17.166, 17.47], [-11.834, 15.128, 17.395], [-6.444, 18.197, 17.461], [-3.364, 13.443, 19.887], [-4.192, 9.182, 19.887], [0.775, 12.378, 19.887], [-7.503, 14.508, 19.887], [-8.331, 10.247, 19.887], [-11.642, 15.574, 19.887], [-6.675, 18.77, 19.887], [-1.022, 14.316, 19.887], [-1.849, 10.055, 19.887], [-8.472, 20.708, 19.887], [-5.16, 15.382, 19.887], [-5.988, 11.121, 19.887], [-9.299, 16.447, 19.887], [-10.127, 12.186, 19.887], [-3.778, 11.312, 21.312], [1.189, 14.508, 21.312], [0.361, 10.247, 21.312], [-7.917, 12.378, 21.312], [-2.95, 15.574, 21.312], [-12.056, 13.443, 21.312], [-7.089, 16.639, 21.312], [-1.435, 12.186, 21.312], [-2.263, 7.925, 21.312], [-8.886, 18.578, 21.312], [-5.574, 13.251, 21.312], [-6.402, 8.99, 21.312], [-9.713, 14.316, 21.312], [-4.747, 17.512, 21.312], [-1.295, 12.91, 23.669], [-2.122, 8.649, 23.669], [-8.745, 19.302, 23.669], [-5.434, 13.976, 23.669], [-6.261, 9.715, 23.669], [-9.572, 15.041, 23.669], [-4.606, 18.237, 23.669], [-3.091, 14.849, 23.669], [-3.919, 10.588, 23.669], [1.048, 13.784, 23.669], [-7.23, 15.914, 23.669], [-8.058, 11.653, 23.669], [-11.369, 16.98, 23.669], [-12.197, 12.718, 23.669], [-1.709, 10.78, 25.094], [-2.536, 6.519, 25.094], [-9.159, 17.172, 25.094], [-5.848, 11.845, 25.094], [-0.881, 15.041, 25.094], [-9.986, 12.91, 25.094], [-5.02, 16.106, 25.094], [-3.505, 12.718, 25.094], [-4.333, 8.457, 25.094], [0.634, 11.653, 25.094], [-7.644, 13.784, 25.094], [-2.677, 16.98, 25.094], [-11.783, 14.849, 25.094], [-6.816, 18.045, 25.094]]}, "work_of_adhesion_is_capped": "The calculated work to part is larger than the metal's own work of cohesion, so the work of adhesion is the latter. The work to part is the interface's, and a margin of under about 0.1 J/m² doesn't settle which would break first.", "notes_on_the_results": {"warnings": ["The first layer's atoms have moved sideways against one another by 0.7 Å in rms, so that layer has turned or rearranged under the rest of the film, and the results are for that structure. In PET-MAD this placing takes 2.58 J/m² to part, against a median of 2.56 for all 16.", "Ga(010) is a costly face of α-Ga (1.32 J/m², against 0.75 for (100) by the same method), so it overstates how strongly gallium can hold."]}, "run_times": ["search of a film's placings with PET-MAD (228 atoms): 474 s on 16 vCPUs (AMD EPYC).", "r²SCAN+rVV10 relaxation of a slab, 6 runs (84 to 228 atoms): 120 to 1,210 s each on 16 vCPUs (AMD EPYC)."]}